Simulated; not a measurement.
{"formula": "UCoAs2", "space_group": "P4/nmm", "property": "magnetic ground state among collinear orders", "method": {"name": "r²SCAN", "program": "dft", "known_error": "On compounds of Ce, Yb and the actinides in our tests, it told rightly whether a magnet has a net moment or is an antiferromagnet in 29 of 41, and gave moments to 30 of 43 that have no magnetic order."}, "notes": ["The moments are spins alone, and a site's is that within a sphere whose radius is about 0.4 of its atom's shortest bond.", "A label such as As1 counts that element's sites, in the structure's order.", "The values with spin–orbit coupling rest on a further run, with no atom moved and the spins started along c. All the others leave it out.", "The polarisation is averaged over about 0.1 eV.", "Moments that are too large can reverse the polarisation's sign, as they do in iron.", "A partly filled 5f shell has several states in r²SCAN, and a calculation can end in one that is up to 0.1 eV per atom above the lowest, with another gap and another ranking of the magnetic orders. In our tests, r²SCAN's volumes for metals with moments on uranium ran from 4% too small to 7% too large.", "The moments on uranium are the spins alone, without the orbital moment, which opposes the spin and is usually as large or larger. The real moments on uranium, and their order, may be quite different, and in many such metals they vanish.", "The fillings of the 5f orbitals in these states weren't compared, so some of the difference between them may not be a coupling of the spins.", "In our tests r²SCAN made most magnetic metals' net moments too large, a few by over half. A weak moment can be several times too large, and even a large one may not be real.", "DFT can miss strong correlation in the 5f bands of uranium, so the real states at the Fermi level may be quite different."], "caution": "Some of these results are doubtful; see the notes after them.", "values": {"magnetic_order": "ferrimagnetic", "kind_of_order_is_decided_in_this_method": false, "net_moment_μB_per_formula_unit": 0.58, "magnetisation_T": 0.094, "site_moments_μB": {"U": 2.0, "Co": -1.52, "As1": -0.08, "As2": -0.09}, "spin_polarisation_at_fermi_level_percent": 49, "with_spin_orbit": {"sizes_of_spin_moments_μB": {"U": 1.82, "Co": 1.49}, "net_spin_moment_μB_per_formula_unit": 0.45}, "without_it_on_the_same_k_points": {"sizes_of_spin_moments_μB": {"U": 2.01, "Co": 1.52}, "net_spin_moment_μB_per_formula_unit": 0.6}, "list_of_orders": [{"order": "the ground state's order (spins opposed in none of the Co–Co pairs at 2.84 Å, all of the Co–U pairs at 3.00 Å and none of the U–U pairs at 5.34 Å)", "energy_meV_per_magnetic_atom": -141}, {"order": "spins opposed in none of the Co–Co pairs at 2.84 Å, all of the Co–U pairs at 3.00 Å and all of the U–U pairs at 5.34 Å", "energy_meV_per_magnetic_atom": -136}, {"order": "spins opposed in none of the Co–Co pairs at 2.84 Å, half of the Co–U pairs at 3.00 Å and all of the U–U pairs at 5.34 Å (1.2 μB on Co)", "energy_meV_per_magnetic_atom": -114}, {"order": "parallel spins (1.6 μB on U and 1.1 μB on Co)", "energy_meV_per_magnetic_atom": 0}]}, "measured": ["The measured net moment is about 1.8 μB per formula unit (quoted by Werwiński and Szajek, Acta Physica Polonica A, 2009). In U the orbital moment opposes the spin and is often the larger, so the measured moment can't be compared with a calculated spin, and any nearness of the two is chance.", "A measured moment includes the orbital part, which a calculation without spin–orbit coupling leaves out.", "Measured: net moment 0.45 μB/atom (roughly).", "Measured: saturation moment per atom 0.45 μB."], "structure": {"origin_choice": 2, "cell": {"a": 4.016, "c": 8.989}, "sites": [["U", "2c", 0.25, 0.25, 0.2484], ["Co", "2a", 0.75, 0.25, 0], ["As", "2b", 0.75, 0.25, 0.5], ["As", "2c", 0.25, 0.25, 0.8518]], "relaxed_in": "r²SCAN", "starting_structure": "a measured one from the Crystallography Open Database"}, "ground_state": {"method": "r²SCAN", "program": "dft", "energy_above_hull_meV_per_atom": 0}, "notes_on_the_results": {"notes": ["By their coarse meshes of k-points, the list's energies can be several meV off.", "The magnetic order is undecided, since the lowest states are too close to rank with confidence. One of them has opposed spins and no net moment, and the values are for another. Spins are parallel out to 2.84 Å, and opposed in all of the Co–U pairs at 3.00 Å and in none of the Co–Co pairs at 4.02 Å.", "This is the lowest state found from 21 collinear starts. The list's distances and energies, per U or Co atom, are from rougher runs with fewer k-points, on one structure close to the final one. With the two compared states relaxed and with the full k-points, this state lies 82 meV per U or Co atom below parallel spins. The list leaves out further states, from −56 up."]}}